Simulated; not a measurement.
{"material": "amorphous SiO₂/largely crystalline HfO₂ with an oxide layer of 50% W and 50% Zr, at 10.9×10¹⁴ cations/cm²", "family": "thinner and thicker dipole layers between amorphous silica and largely crystalline hafnia", "design": {"dopant": "Zr", "codopant": "W", "share": 50, "cations": 12}, "added_cations_1e14_per_cm2": {"W": 5.44, "Zr": 5.44}, "method": "Learned potentials made this structure. NEP89 quenched the two films, and PET-MAD relaxed them, and then, with every mass set to 25 u, melted the middle of the stack at 5000 K, held it at 3200 K for 4.5 ps, cooled it to 1400 K in 9 ps and then to 100 K, and relaxed it. r²SCAN at 500 eV (PAW, Γ point, dipole correction) then relaxed it for up to 12 steps, towards 0.12 eV/Å. Atoms tagged 0 stayed where the potentials put them, and those tagged 2 moved as one body. The undoped stacks' and crystalline oxides' values were calculated beforehand in the DFT code, with the same PAW files. A threshold shift is the vacuum step of a blank, which is the same stack with a layer of HfO₂, less this stack's. The blank's layer has as many cations as this one. What HSE06 adds to the blank is taken from a blank with eight. No cell was tested for whether bonds still join the silica to the hafnia.", "check_against_measurements": "At this dose the method failed its check. With La, Al and Y, mean shifts from the blank were 0.37 V off, where predicting no shift gives 0.29, though the three came out in the measured order. From the stack with no layer, which wasn't the check's zero, they were 0.20 V off. The measured values were interpolated or scaled from other doses, and the other elements and quantities are unchecked at this one. No measured shift was compared for W. No measured shift was compared for Zr.", "limits": "There is no silicon channel, gate metal or fixed charge, and the layer was put at the interface by hand. The potentials have no explicit long-range electrostatics. PET-MAD's energies favour large dipoles more than r²SCAN's do, so it probably exaggerates differences between layers. The slab's free faces can set its gap. The melt's height is fixed by an assumed volume for each oxide, which the added thickness mostly repeats.", "note": "This is one small glass. Its step scatters from glass to glass by 0.6 to 1.2 V, depending on the layer, so only the mean of many is a prediction. A state's shares are as the DFT code divides it among the atoms, and another division would give other shares.", "zero_of_the_shifts": "The blank only adds HfO₂ to HfO₂, which should shift nothing, yet its vacuum step lies 0.41 ± 0.05 V from that of the stack with no layer, for an unknown cause. So the zero of these shifts is unsure by about that much, and those from the blank were mostly more negative than the measured ones. This layer's mean shift is negative from the blank and positive from the stack with no layer, so the calculation doesn't show which way it moves a threshold.", "threshold_shift_of_all_cells_V": {"mean": -0.16, "standard_error": 0.068, "cells": 128, "mean_from_the_stack_with_no_layer": 0.25}, "r2SCAN": {"vacuum_step_hafnia_less_silica_eV": -0.487, "slab_gap_eV": 2.348, "highest_filled_state_shares": {"Si": 0.0, "O": 0.95, "Hf": 0.05, "Zr": 0.0, "W": 0.0}, "lowest_empty_state_shares": {"Si": 0.01, "O": 0.41, "Hf": 0.0, "Zr": 0.02, "W": 0.56}, "threshold_shift_V": -1.628, "largest_force_left_eV_per_angstrom": 0.091, "dopants": {"W": {"effective_coordination_number": 4.17, "oxygen_bond_angstrom": 1.805, "share_of_its_oxygens_on_Si": 0.12, "share_of_its_oxygens_on_Hf": 0.17}, "Zr": {"effective_coordination_number": 5.31, "oxygen_bond_angstrom": 2.076, "share_of_its_oxygens_on_Si": 0.27, "share_of_its_oxygens_on_Hf": 0.27}}, "Si_O_Si_bridges": 43, "oxygens_on_one_Si": 10, "O_O_bonds": 0}, "structure_from_the_learned_potentials": {"cell_angstrom": [10.5, 10.5, 32.0], "elements": "Si O Si O Si O Si Si O O O Si O Si O O O Si O O O O Si O Si O O O O Si O O O O O O Si Si Si Si Si O O O O O Si O O O O O O O O O Si O O O Si Si O O O Si O Si O O Si Si O O Hf Hf O O Hf O Hf O O O O Hf Hf O Hf O Hf O O Hf O O O O O Hf O Hf O O O O Hf O O O O Hf O O Hf O O Hf Hf O O Hf O Hf Hf O Hf O O O Hf O O O Hf O O O O O O Hf Hf O O Zr O O O W O Zr O W O O O O W O O O W O O O O O O O O O O O Zr O W Zr Zr O W O O O O Zr", "tags": "010100001111110111111101100110010010111010000111100000100001010011010010121221122121122112221112211121211111221211112211122212121221221222121222111111111111111111111111111111111111111111", "positions_angstrom": [[3.743, 9.258, 7.41], [5.473, 3.852, 10.845], [0.996, 9.025, 6.569], [3.192, 2.731, 11.124], [5.669, 6.847, 7.577], [3.729, 0.395, 7.624], [1.188, 6.043, 6.25], [9.689, 3.949, 6.018], [7.286, 9.841, 12.349], [5.896, 5.744, 16.026], [9.158, 4.56, 12.273], [8.716, 1.456, 9.418], [1.473, 9.471, 10.649], [1.868, 5.388, 10.394], [6.398, 7.084, 9.002], [4.252, 8.765, 13.632], [4.136, 4.239, 13.118], [7.873, 5.472, 12.594], [0.456, 4.666, 9.98], [8.958, 0.379, 10.57], [6.675, 4.529, 13.082], [1.983, 4.981, 11.96], [3.985, 4.706, 6.371], [8.229, 2.121, 12.686], [2.788, 3.651, 12.45], [5.349, 4.508, 5.445], [6.988, 3.467, 7.279], [8.759, 2.894, 10.186], [0.181, 2.426, 11.909], [10.188, 5.199, 8.684], [9.614, 4.097, 7.646], [10.284, 5.626, 16.643], [8.946, 6.193, 8.968], [3.477, 3.138, 6.609], [1.171, 0.237, 12.963], [4.702, 2.614, 8.691], [5.489, 3.631, 12.476], [3.697, 7.718, 18.135], [4.14, 3.461, 9.982], [4.295, 1.884, 7.307], [9.194, 3.018, 11.752], [2.595, 9.152, 6.261], [4.532, 5.652, 7.621], [8.241, 4.316, 5.313], [0.747, 9.041, 8.18], [3.166, 4.746, 9.619], [0.819, 9.404, 12.097], [8.183, 8.496, 10.104], [4.606, 8.455, 19.266], [8.18, 1.117, 6.275], [0.695, 7.567, 5.902], [9.844, 1.242, 8.284], [0.072, 10.287, 6.081], [0.232, 5.026, 5.432], [8.184, 7.175, 16.767], [2.716, 5.594, 5.846], [6.854, 4.629, 6.127], [5.634, 1.477, 6.494], [7.288, 1.22, 8.685], [5.568, 2.085, 12.92], [9.772, 1.103, 6.633], [8.463, 9.536, 11.293], [5.046, 8.304, 7.074], [3.22, 8.6, 8.804], [7.516, 6.314, 11.276], [7.782, 6.966, 9.815], [6.85, 6.189, 6.637], [1.728, 8.463, 9.401], [0.929, 5.877, 7.861], [10.278, 2.436, 5.834], [0.788, 1.804, 13.271], [7.044, 1.832, 7.189], [3.857, 10.402, 20.915], [3.104, 3.027, 24.674], [5.536, 1.314, 21.258], [1.856, 6.519, 26.261], [5.959, 4.774, 26.685], [1.69, 8.33, 22.868], [2.76, 10.082, 22.627], [0.709, 4.77, 26.687], [1.856, 3.022, 26.261], [4.248, 1.226, 23.036], [8.354, 3.021, 24.675], [9.81, 7.882, 18.792], [6.832, 3.062, 20.966], [9.768, 8.27, 25.157], [7.106, 3.022, 26.261], [4.243, 4.776, 23.038], [2.87, 3.054, 22.563], [0.712, 8.27, 26.681], [4.518, 8.274, 25.156], [5.633, 10.023, 24.871], [4.289, 3.016, 21.145], [5.452, 4.803, 21.312], [1.732, 4.817, 22.862], [0.711, 1.272, 26.684], [8.353, 6.525, 24.674], [9.513, 1.215, 22.754], [0.871, 2.302, 16.909], [5.452, 8.141, 21.214], [3.152, 4.775, 26.633], [8.012, 6.492, 22.571], [0.382, 6.518, 24.871], [3.514, 3.056, 16.342], [4.23, 8.354, 22.88], [4.162, 6.419, 21.083], [7.97, 9.945, 22.52], [8.95, 9.144, 20.798], [0.384, 3.022, 24.87], [3.102, 10.021, 24.673], [1.184, 9.877, 20.831], [9.769, 4.77, 25.158], [1.442, 6.585, 21.072], [9.511, 4.694, 23.038], [0.322, 1.538, 21.033], [1.459, 3.185, 21.048], [8.403, 1.275, 26.632], [1.855, 10.02, 26.258], [0.191, 8.118, 21.456], [6.656, 6.54, 20.977], [3.036, 3.615, 18.713], [9.769, 1.272, 25.157], [5.96, 1.272, 26.686], [7.104, 6.523, 26.26], [8.196, 3.012, 22.542], [3.153, 8.272, 26.631], [2.835, 6.536, 22.578], [3.152, 1.274, 26.626], [9.486, 8.309, 23.072], [8.4, 4.773, 26.629], [4.518, 4.773, 25.158], [6.927, 8.228, 22.833], [8.404, 8.272, 26.633], [8.352, 10.024, 24.675], [0.295, 4.845, 21.36], [5.632, 3.022, 24.872], [3.103, 6.522, 24.674], [5.961, 8.275, 26.684], [6.957, 4.742, 22.761], [0.38, 10.021, 24.871], [6.974, 1.287, 22.721], [4.52, 1.272, 25.155], [7.106, 10.022, 26.262], [5.632, 6.524, 24.87], [8.251, 5.04, 18.497], [4.622, 4.452, 17.49], [2.259, 8.435, 18.343], [10.186, 9.688, 15.23], [9.421, 3.205, 20.878], [2.506, 2.284, 17.662], [3.608, 0.759, 17.781], [9.717, 1.154, 16.267], [1.388, 7.516, 15.825], [7.1, 6.897, 15.46], [6.169, 3.075, 17.086], [2.103, 2.692, 13.542], [9.424, 6.451, 21.166], [1.404, 8.271, 13.155], [9.728, 6.04, 18.198], [1.604, 1.343, 19.241], [3.724, 6.157, 17.905], [4.275, 8.297, 16.665], [9.099, 9.71, 18.933], [6.432, 9.954, 21.086], [9.286, 0.803, 19.798], [9.762, 9.018, 12.11], [2.658, 9.995, 15.402], [7.816, 0.845, 15.426], [5.686, 4.489, 19.194], [6.157, 1.454, 19.134], [5.343, 0.46, 15.29], [8.392, 2.005, 17.598], [10.333, 10.227, 17.707], [1.692, 1.281, 22.622], [2.688, 10.127, 19.307], [8.062, 6.45, 13.917], [4.468, 9.375, 15.211], [7.361, 3.253, 19.0], [6.506, 1.134, 17.141], [0.353, 5.14, 19.219], [1.233, 8.912, 14.89], [10.312, 1.864, 14.517], [7.573, 9.83, 18.051], [6.338, 8.495, 15.179], [1.661, 6.989, 10.122], [7.002, 0.908, 13.554]]}, "structure_after_r2SCAN": {"cell_angstrom": [10.5, 10.5, 32.0], "elements": "Si O Si O Si O Si Si O O O Si O Si O O O Si O O O O Si O Si O O O O Si O O O O O O Si Si Si Si Si O O O O O Si O O O O O O O O O Si O O O Si Si O O O Si O Si O O Si Si O O Hf Hf O O Hf O Hf O O O O Hf Hf O Hf O Hf O O Hf O O O O O Hf O Hf O O O O Hf O O O O Hf O O Hf O O Hf Hf O O Hf O Hf Hf O Hf O O O Hf O O O Hf O O O O O O Hf Hf O O Zr O O O W O Zr O W O O O O W O O O W O O O O O O O O O O O Zr O W Zr Zr O W O O O O Zr", "tags": "010100001111110111111101100110010010111010000111100000100001010011010010121221122121122112221112211121211111221211112211122212121221221222121222111111111111111111111111111111111111111111", "positions_angstrom": [[3.743, 9.258, 7.41], [5.539, 3.679, 10.89], [0.996, 9.025, 6.569], [3.205, 2.708, 11.149], [5.669, 6.847, 7.577], [3.729, 0.395, 7.624], [1.188, 6.043, 6.25], [9.689, 3.949, 6.018], [7.415, 9.771, 12.472], [6.398, 5.312, 16.14], [9.254, 4.467, 12.265], [8.719, 1.406, 9.433], [1.51, 9.514, 10.597], [1.907, 5.381, 10.404], [6.398, 7.084, 9.002], [4.786, 8.183, 13.826], [4.233, 4.18, 13.108], [7.95, 5.351, 12.578], [0.493, 4.669, 9.967], [8.945, 0.291, 10.542], [6.775, 4.404, 13.099], [2.04, 4.981, 11.973], [3.985, 4.706, 6.371], [8.37, 2.022, 12.777], [2.848, 3.654, 12.475], [5.349, 4.508, 5.445], [6.988, 3.467, 7.279], [8.816, 2.812, 10.241], [0.278, 2.317, 11.949], [10.188, 5.199, 8.684], [9.614, 4.097, 7.646], [11.011, 5.199, 16.777], [8.946, 6.193, 8.968], [3.477, 3.138, 6.609], [1.439, 0.216, 12.955], [4.702, 2.614, 8.691], [5.578, 3.488, 12.534], [4.21, 7.155, 18.256], [4.179, 3.419, 10.024], [4.295, 1.884, 7.307], [9.29, 2.91, 11.801], [2.595, 9.152, 6.261], [4.532, 5.652, 7.621], [8.241, 4.316, 5.313], [0.747, 9.041, 8.18], [3.23, 4.735, 9.665], [0.982, 9.425, 12.096], [8.233, 8.385, 10.257], [5.219, 7.931, 19.275], [8.18, 1.117, 6.275], [0.695, 7.567, 5.902], [9.844, 1.242, 8.284], [0.072, 10.287, 6.081], [0.232, 5.026, 5.432], [8.794, 6.614, 16.756], [2.716, 5.594, 5.846], [6.854, 4.629, 6.127], [5.634, 1.477, 6.494], [7.288, 1.22, 8.685], [5.7, 1.979, 13.073], [9.772, 1.103, 6.633], [8.56, 9.482, 11.379], [5.046, 8.304, 7.074], [3.22, 8.6, 8.804], [7.51, 6.146, 11.254], [7.771, 6.907, 9.85], [6.85, 6.189, 6.637], [1.732, 8.459, 9.398], [0.929, 5.877, 7.861], [10.278, 2.436, 5.834], [0.937, 1.735, 13.315], [7.044, 1.832, 7.189], [4.628, 9.876, 20.982], [3.889, 2.493, 24.745], [6.293, 0.79, 21.328], [2.64, 5.984, 26.332], [6.744, 4.239, 26.755], [2.461, 7.801, 22.955], [3.529, 9.555, 22.712], [1.494, 4.235, 26.758], [2.641, 2.487, 26.331], [5.024, 0.687, 23.1], [9.139, 2.486, 24.746], [10.392, 7.372, 18.83], [7.615, 2.556, 20.975], [10.552, 7.735, 25.227], [7.891, 2.487, 26.332], [5.024, 4.26, 23.099], [3.646, 2.522, 22.64], [1.496, 7.735, 26.752], [5.303, 7.739, 25.227], [6.418, 9.488, 24.942], [5.068, 2.499, 21.228], [6.215, 4.288, 21.384], [2.514, 4.28, 22.939], [1.496, 0.737, 26.754], [9.138, 5.99, 24.745], [10.285, 0.648, 22.823], [1.495, 1.634, 16.861], [6.231, 7.618, 21.288], [3.937, 4.24, 26.704], [8.798, 5.962, 22.634], [1.166, 5.983, 24.942], [4.1, 2.494, 16.329], [5.009, 7.834, 22.94], [4.936, 5.912, 21.151], [8.748, 9.425, 22.588], [9.752, 8.654, 20.876], [1.169, 2.487, 24.941], [3.887, 9.486, 24.744], [1.973, 9.368, 20.945], [10.553, 4.235, 25.228], [2.218, 6.057, 21.162], [10.282, 4.193, 23.109], [1.092, 1.005, 21.124], [2.262, 2.637, 21.105], [9.188, 0.74, 26.703], [2.64, 9.485, 26.329], [0.971, 7.597, 21.534], [7.433, 6.018, 21.028], [3.667, 2.969, 18.714], [10.554, 0.738, 25.228], [6.745, 0.737, 26.757], [7.889, 5.988, 26.33], [8.962, 2.492, 22.603], [3.938, 7.737, 26.702], [3.612, 6.012, 22.657], [3.937, 0.739, 26.697], [10.255, 7.76, 23.134], [9.185, 4.238, 26.7], [5.303, 4.238, 25.228], [7.693, 7.696, 22.875], [9.188, 7.738, 26.704], [9.137, 9.489, 24.746], [1.083, 4.301, 21.447], [6.417, 2.488, 24.943], [3.888, 5.988, 24.745], [6.746, 7.74, 26.754], [7.731, 4.206, 22.813], [1.164, 9.486, 24.942], [7.752, 0.776, 22.767], [5.305, 0.737, 25.226], [7.891, 9.488, 26.333], [6.417, 5.989, 24.94], [8.964, 4.472, 18.554], [5.156, 3.91, 17.562], [2.789, 7.86, 18.598], [10.605, 9.34, 15.18], [10.254, 2.653, 21.029], [3.131, 1.65, 17.624], [4.286, 0.134, 17.725], [10.16, 0.714, 16.289], [1.792, 7.082, 15.544], [7.529, 6.548, 15.605], [6.694, 2.509, 17.143], [2.17, 2.73, 13.592], [10.198, 5.923, 21.208], [1.695, 8.207, 12.961], [10.434, 5.52, 18.34], [2.318, 0.761, 19.243], [4.249, 5.598, 18.024], [4.504, 7.76, 16.709], [9.741, 9.23, 18.99], [7.213, 9.429, 21.131], [10.022, 0.304, 19.846], [9.917, 9.078, 12.172], [3.063, 9.611, 15.346], [8.194, 0.441, 15.48], [6.298, 4.004, 19.221], [6.711, 0.937, 19.214], [5.719, 0.034, 15.336], [8.934, 1.479, 17.674], [10.868, 9.708, 17.671], [2.464, 0.758, 22.714], [3.436, 9.57, 19.409], [8.225, 6.324, 13.882], [4.871, 8.917, 15.36], [7.929, 2.761, 18.977], [6.959, 0.542, 17.248], [1.104, 4.622, 19.304], [1.642, 8.576, 14.776], [10.492, 1.68, 14.584], [8.165, 9.361, 18.174], [6.77, 8.181, 15.673], [1.683, 6.985, 10.119], [7.184, 0.8, 13.718]]}, "run_times": ["melt and quench of 2 cells with the learned potential PET-MAD, 64 runs (186 atoms): 4,592 to 6,851 s each on 4 vCPUs (AMD EPYC).", "r²SCAN relaxation, 128 runs (186 atoms): 148 to 1,033 s each on 16 vCPUs (AMD EPYC, Intel Xeon).", "HSE06 single point, 4 runs (186 atoms): 611 to 1,264 s each on 16 vCPUs (AMD EPYC, Intel Xeon)."]}